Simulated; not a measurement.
{"formula": "ZrFePd6", "space_group": "P4/mmm", "property": "optical response and colour of a metal", "method": {"name": "r²SCAN", "program": "dft", "known_error": "In our tests on 21 metals, its reflectance near 633 nm missed the measured one by 4 percentage points in the median, but by 19 to 28 in copper, TiN and AuAl₂, and in an earlier test by 38 in VN."}, "notes": ["The spectrum is that of independent particles, without local fields or spin–orbit coupling. The free electrons' damping isn't calculated, but taken as 0.1 eV. The transitions between bands are smeared by 0.1 eV, and their lifetimes, which would smooth peaks and dips, are left out.", "A reflectance is a flat surface's at normal incidence, and the colour is that of its mirror reflection in daylight. They and ε are means over polarisations. The film is free-standing and has that mean ε, and the sunlight is AM1.5G. The sphere is far smaller than the wavelength, and a value for a range is a mean over photon energy. The dip is the lowest clear local minimum from 390 to 750 nm, and its place is only rough.", "These are the figures of the magnetic order that is given, and can change much with that order. The plasma energy and colour can be far off if the moments are false.", "The lowest plasmon is taken as the first energy at which ε₁ rises through zero with an ε₂ under 2, or under 5 if that zero is sharp. The strongest peak of energy loss can lie far higher. Over 8 eV ε₁ often grazes zero, so the plasmon can be many eV wide, and another zero could have counted. Its energy hasn't been tested against measurement.", "The remaining notes are on the crystal's structure and ground state.", "r²SCAN can give a metal moments that are too large, or that the real one lacks, and can choose the wrong order."], "values": {"unscreened_plasma_energy_of_free_electrons_eV": 3.62, "least_unscreened_plasma_energy_over_polarisations_eV": 2.84, "polarisation_of_plasmon_and_onset": "across c", "lowest_plasmon_eV": 9.06, "interband_onset_eV": null, "reflectance_percent": {"450 nm": 64, "550 nm": 62, "633 nm": 57, "650 nm": 56}, "permittivity_at_633_nm": {"ε1": 15, "ε2": 33}, "dip_in_reflectance": {"wavelength_nm": 690, "reflectance_percent": 54}, "interband_ε2": {"0.5 eV": 25, "0.75 eV": 22, "1 eV": 31, "1.25 eV": 34, "1.5 eV": 37, "2 eV": 34, "3 eV": 19, "5 eV": 7.1}, "colour_CIELAB": {"L*": 83, "a*": -3, "b*": -2, "C*": 4}, "sunlight_absorbed_by_an_opaque_piece_percent": 41, "daylight_through_a_10_nm_film_percent": 11, "width_of_hyperbolic_range_eV": 0.0, "absorption_of_a_small_sphere_in_water_um2_per_um3": {"400 to 700 nm": 8.9, "700 to 1350 nm": 3.3}, "mean_interband_ε2_from_800_to_2500_nm": 30}, "structure": {"cell": {"a": 3.943, "c": 7.833}, "sites": [["Zr", "1a", 0, 0, 0], ["Fe", "1b", 0, 0, 0.5], ["Pd", "1c", 0.5, 0.5, 0], ["Pd", "1d", 0.5, 0.5, 0.5], ["Pd", "4i", 0, 0.5, 0.2575]], "relaxed_in": "r²SCAN", "starting_structure": "a calculated one from the Alexandria database"}, "ground_state": {"method": "r²SCAN", "program": "dft", "energy_above_hull_meV_per_atom": 0, "magnetic_order": "ferromagnetic"}, "notes_on_the_results": {"notes": ["The free electrons' plasma energy is 3.62 eV (4.0 across c and 2.8 along c). The plasmon is given for light polarised across c, where the crystal conducts best. That polarisation's ε₁ first rises through zero at 0.65 eV, but with an ε₂ of 25 that is too damped to count as a plasmon. The lowest zero that is sharp, or has little loss, is the plasmon at 9.06 eV.", "Up to 8 eV, the mean ε₂ of the transitions between bands has local peaks of 39 at 1.4 eV and 39 at 2.3 eV. For light polarised across c, the ε₂ of the transitions between bands is already over 1 at 0.3 eV, the lowest energy that is looked at, so no onset is given. A clear window, in which it stays under 1 just above the plasmon, is looked for only where the plasmon lies under 5 eV.", "The absorption of a small sphere of it in water has no strong, clear peak between 0.5 and 5 eV, but rises to 75 μm² per μm³ by 5 eV. The sphere's plasmon needs ε₁ near −3.5 and a small ε₂.", "From 0.41 eV to 0.64 eV, ε₁ is negative for one polarisation and positive for another, and that is the widest of several such stretches. But to count as hyperbolic it has to be larger in size than ε₂ in both, and no such range is 0.05 eV wide. Within that stretch it comes nearest at 0.54 eV, where ε is −16 + 31i across c and 17 + 35i along c."]}, "run_times": {"this_property": ["r²SCAN single point with independent-particle optics (8 atoms, 800 k-points, 400-point k-mesh for the optics, 149 bands, k·p interpolation between the k-points, spin-polarised): 4.4 min on 4 vCPUs (AMD EPYC)."]}}